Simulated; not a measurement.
{"material": "amorphous Y₂O₃ on monolayer WSe₂", "family": "amorphous insulators on monolayer channels", "design": {"channel": "WSe2", "host": "Y", "guest": null, "share": 0.2, "nitrogen": 0}, "what": "one periodic stack of partly crystallised Y₂O₃ and monolayer WSe₂, with two interfaces", "formula": "W12Y46H8O73Se24", "method": "A stack is periodic, with one perfect trigonal prismatic sheet of 12 formula units between the two faces of a film of the insulator. The film was melted and quenched alone by the learned potential PET-MAD, with every mass set to 25 u, and four hydrogens on each face, which extra anions balance (two H₂O in an oxide). Restraints kept it within 21 Å, the anions apart, and each hydrogen on an anion near its face. That potential, with D3's dispersion, laid the sheet on the film and set the stack's height. Then r²SCAN+rVV10 relaxed its atoms for up to about eight steps at Γ, and r²SCAN at one other k-point lined up the sheet and the film's middle by the potentials at their atoms. The insulator's edges are medians over 6 cells of the glass alone, which PET-MAD quenched and r²SCAN relaxed. They are from PBE0 with 1/ε∞ of exact exchange, in one snapshot of PET-MAD's zero-point and 300 K vibrations. The sheet is cut from the 2H crystal, as r²SCAN+rVV10 relaxes that. Its edges are the free sheet's in HSE06, each moved as spin–orbit coupling moves r²SCAN's. The code is our DFT code, but for the crystal, the spin–orbit shifts and the glass's ε∞, which are VASP's.", "check_against_measurements": {"summary": "This method failed its check, against 20 barriers for holes by photoemission on MoS₂ and WS₂ of one or more layers. A change of insulator was 1.31 eV off (root mean square), where 0.5 was allowed and predicting no change gives 1.28. The values were 1.0 eV off, and the worst, one each of TiO₂ and ZnO, 2.5 eV. Three changes of channel on silica were 0.95 eV off, against 0.57. Six conduction edges by internal photoemission were from 0.4 eV too low to 1.4 eV too high. These figures are from before hydrogen was tethered to the anions in the melt. The channel's gap, which the barrier for electrons subtracts, is unchecked, as are the density, the permittivity and the bonds.", "properties": {}}, "caveats": ["The barriers rest on the dipoles of the film's faces, which the potential and the assumed amount of hydrogen set, and the standard errors leave that out. The potential feels no long-range field, and nothing keeps a film unpolarised. So a stack's barriers are for the film's middle, between faces whose own can differ by 2 eV. An insulator that is grown on a sheet may meet it quite differently, and its screening of the sheet's gap isn't included.", "A stack has a gap if r²SCAN gives it over 0.3 eV at its one k-point. The others are averaged in, and the mean is unsound if they are the majority.", "By our own rule, a cell is partly crystallised if its cations' strongest Bragg peak is over half a perfect crystal's. Glassy ones have 0.15 to 0.4 of it, and some lie between.", "The hybrid's gaps of these glasses can miss those of real films by about 2 eV either way. Silica's is 9.9 eV against a measured 8.9 (Afanas'ev and Stesmans, 2000).", "The quick quench leaves defects in some films, such as molecules of water, or silicon with under four anions."], "this_stack": {"electron_barrier_ev": 2.658, "hole_barrier_ev": 1.045, "r2scan_gap_at_one_k_point_ev": 1.631}, "mean_of_all_stacks": {"electron_barrier_ev": 2.55, "hole_barrier_ev": 1.151, "percent_with_a_gap": 100.0}, "partly_crystallised": true, "strongest_bragg_peak_of_the_cations": 0.538, "closest_pair_across_without_hydrogen": {"atoms": "Se–O", "angstrom": 3.01}, "hydrogens_on_no_anion": 0, "quench_ps": 14.7, "structure_from_learned_potential": {"lattice_angstrom": [[11.424, 0.0, 0.0], [-5.712, 9.894, 0.0], [0.0, 0.0, 23.344]], "sites_fractional": [["W", 0.144, 0.6423, 0.0681], ["Se", 0.8109, 0.3073, 0.9988], ["Se", 0.8103, 0.3092, 0.1361], ["W", 0.3118, 0.9769, 0.069], ["Se", 0.978, 0.6434, 0.9966], ["Se", 0.9772, 0.6414, 0.1396], ["W", 0.1455, 0.143, 0.0689], ["Se", 0.8133, 0.8105, 0.9967], ["Se", 0.811, 0.8084, 0.1401], ["W", 0.3121, 0.476, 0.0678], ["Se", 0.9789, 0.1417, 0.9979], ["Se", 0.9773, 0.1422, 0.1397], ["W", 0.4786, 0.8082, 0.0689], ["Se", 0.1453, 0.4757, 0.9967], ["Se", 0.1457, 0.4769, 0.1389], ["W", 0.4787, 0.3107, 0.0683], ["Se", 0.1451, 0.976, 0.9976], ["Se", 0.1451, 0.9761, 0.1401], ["W", 0.6458, 0.6438, 0.0677], ["Se", 0.311, 0.3084, 0.9966], ["Se", 0.313, 0.3104, 0.1394], ["W", 0.8109, 0.9743, 0.0689], ["Se", 0.4783, 0.6428, 0.9964], ["Se", 0.4787, 0.6417, 0.1393], ["W", 0.6423, 0.1386, 0.0684], ["Se", 0.3129, 0.811, 0.9983], ["Se", 0.3108, 0.8086, 0.1391], ["W", 0.8109, 0.4783, 0.0675], ["Se", 0.4778, 0.1433, 0.9979], ["Se", 0.479, 0.1436, 0.1396], ["W", 0.9777, 0.809, 0.0687], ["Se", 0.6444, 0.4767, 0.9959], ["Se", 0.6448, 0.4771, 0.1392], ["W", 0.9804, 0.3095, 0.0681], ["Se", 0.6436, 0.9727, 0.9978], ["Se", 0.6445, 0.9745, 0.1405], ["Y", 0.5617, 0.2281, 0.6409], ["Y", 0.9056, 0.8458, 0.3208], ["Y", 0.2772, 0.5119, 0.3172], ["O", 0.7623, 0.9418, 0.7644], ["O", 0.1785, 0.0462, 0.4757], ["O", 0.0981, 0.5564, 0.3344], ["O", 0.0361, 0.7924, 0.8461], ["O", 0.5765, 0.5756, 0.6124], ["O", 0.0339, 0.1367, 0.8385], ["Y", 0.0345, 0.4253, 0.4178], ["O", 0.0522, 0.4461, 0.8033], ["O", 0.4053, 0.7913, 0.8011], ["O", 0.8429, 0.7017, 0.6635], ["O", 0.3508, 0.1261, 0.8173], ["O", 0.9272, 0.2057, 0.3814], ["Y", 0.2454, 0.2429, 0.8234], ["Y", 0.7267, 0.4802, 0.4223], ["O", 0.7962, 0.6488, 0.2717], ["O", 0.4616, 0.0231, 0.678], ["O", 0.8241, 0.3589, 0.452], ["O", 0.6503, 0.8721, 0.5343], ["O", 0.7532, 0.1293, 0.5169], ["O", 0.7997, 0.7108, 0.7735], ["O", 0.0756, 0.7982, 0.2805], ["O", 0.455, 0.1482, 0.5505], ["Y", 0.4889, 0.6922, 0.5765], ["Y", 0.4131, 0.4491, 0.4301], ["Y", 0.8682, 0.0277, 0.5551], ["O", 0.1428, 0.5232, 0.4942], ["O", 0.3638, 0.7158, 0.3631], ["O", 0.7833, 0.9269, 0.2868], ["O", 0.7866, 0.0889, 0.8867], ["O", 0.7147, 0.4182, 0.5934], ["Y", 0.5246, 0.3955, 0.5466], ["Y", 0.0428, 0.791, 0.7052], ["O", 0.855, 0.3276, 0.266], ["Y", 0.1555, 0.6466, 0.5693], ["O", 0.3784, 0.3897, 0.3361], ["Y", 0.8191, 0.6603, 0.5733], ["Y", 0.7104, 0.0592, 0.6945], ["Y", 0.158, 0.3648, 0.5474], ["Y", 0.3806, 0.4505, 0.6785], ["O", 0.0516, 0.9698, 0.749], ["Y", 0.6182, 0.925, 0.8344], ["Y", 0.7249, 0.5158, 0.7232], ["O", 0.2376, 0.8495, 0.4273], ["Y", 0.7098, 0.7791, 0.698], ["O", 0.1641, 0.9881, 0.648], ["O", 0.6814, 0.1238, 0.7817], ["Y", 0.601, 0.5891, 0.8297], ["O", 0.6258, 0.8813, 0.4078], ["O", 0.8843, 0.851, 0.5256], ["Y", 0.263, 0.8895, 0.8404], ["Y", 0.5706, 0.8498, 0.3153], ["O", 0.4915, 0.02, 0.8745], ["O", 0.4799, 0.297, 0.2503], ["O", 0.2465, 0.2569, 0.7315], ["O", 0.2964, 0.5243, 0.6092], ["O", 0.3782, 0.1149, 0.3477], ["Y", 0.8328, 0.3332, 0.5506], ["Y", 0.2712, 0.5711, 0.8183], ["Y", 0.3588, 0.7966, 0.7043], ["O", 0.6847, 0.7862, 0.8657], ["O", 0.9339, 0.5586, 0.7394], ["Y", 0.907, 0.2255, 0.8112], ["O", 0.6888, 0.5746, 0.4986], ["Y", 0.3114, 0.0891, 0.7182], ["O", 0.0657, 0.075, 0.3227], ["Y", 0.9411, 0.5626, 0.8331], ["O", 0.3202, 0.3308, 0.5168], ["Y", 0.0332, 0.8201, 0.4604], ["O", 0.8098, 0.3362, 0.8641], ["O", 0.478, 0.6366, 0.2775], ["Y", 0.2812, 0.2045, 0.292], ["O", 0.4128, 0.9118, 0.2771], ["Y", 0.9125, 0.8955, 0.8223], ["O", 0.8337, 0.9774, 0.6487], ["O", 0.3698, 0.7984, 0.5489], ["Y", 0.9017, 0.5469, 0.3007], ["O", 0.0879, 0.1754, 0.6002], ["O", 0.467, 0.6339, 0.4807], ["Y", 0.2263, 0.7889, 0.3405], ["Y", 0.5706, 0.1962, 0.2974], ["O", 0.7101, 0.1696, 0.6189], ["Y", 0.0645, 0.134, 0.4189], ["O", 0.3721, 0.4596, 0.845], ["Y", 0.0341, 0.1094, 0.6892], ["O", 0.6233, 0.5968, 0.3861], ["O", 0.6961, 0.3992, 0.3341], ["O", 0.3961, 0.2801, 0.6316], ["O", 0.0016, 0.6819, 0.5334], ["Y", 0.0557, 0.4689, 0.6985], ["Y", 0.5508, 0.0092, 0.5535], ["Y", 0.6998, 0.7662, 0.4574], ["O", 0.174, 0.6644, 0.8757], ["O", 0.1397, 0.3157, 0.263], ["Y", 0.7233, 0.11, 0.4239], ["O", 0.0138, 0.4261, 0.6027], ["O", 0.2006, 0.384, 0.4021], ["O", 0.5692, 0.2932, 0.7291], ["O", 0.5532, 0.5679, 0.7364], ["Y", 0.5913, 0.2346, 0.817], ["O", 0.9327, 0.662, 0.3853], ["O", 0.9382, 0.2335, 0.716], ["O", 0.0029, 0.1988, 0.4933], ["O", 0.698, 0.4649, 0.8214], ["Y", 0.5818, 0.5169, 0.2936], ["Y", 0.2373, 0.118, 0.5715], ["Y", 0.8966, 0.1475, 0.2947], ["O", 0.1544, 0.6912, 0.6623], ["O", 0.6739, 0.0878, 0.3278], ["O", 0.243, 0.8801, 0.7514], ["Y", 0.3831, 0.0988, 0.4432], ["O", 0.9114, 0.9017, 0.412], ["O", 0.5493, 0.8237, 0.6649], ["O", 0.5118, 0.0146, 0.4592], ["Y", 0.41, 0.787, 0.4517], ["O", 0.2703, 0.5568, 0.7261], ["O", 0.515, 0.3256, 0.4492], ["H", 0.1382, 0.3421, 0.2239], ["H", 0.0868, 0.8202, 0.2403], ["H", 0.3876, 0.8881, 0.2375], ["H", 0.8721, 0.3383, 0.2254], ["H", 0.5085, 0.0424, 0.9146], ["H", 0.8082, 0.2909, 0.8993], ["H", 0.8443, 0.0682, 0.9087], ["H", 0.1717, 0.6574, 0.9168]]}, "structure_after_r2scan": {"lattice_angstrom": [[11.424, 0.0, 0.0], [-5.712, 9.894, 0.0], [0.0, 0.0, 23.344]], "sites_fractional": [["W", 0.1132, 0.6251, 0.0713], ["Se", 0.779, 0.2895, 0.0016], ["Se", 0.778, 0.2899, 0.1439], ["W", 0.2806, 0.9591, 0.0727], ["Se", 0.9458, 0.6246, 0.0002], ["Se", 0.9469, 0.6231, 0.1439], ["W", 0.1147, 0.1249, 0.0732], ["Se", 0.7822, 0.7926, 0.0004], ["Se", 0.7796, 0.7899, 0.1452], ["W", 0.2818, 0.4583, 0.0713], ["Se", 0.9487, 0.1245, 0.0024], ["Se", 0.9467, 0.1246, 0.1447], ["W", 0.4478, 0.7899, 0.0725], ["Se", 0.1127, 0.4565, 0.0002], ["Se", 0.115, 0.4604, 0.142], ["W", 0.4487, 0.2924, 0.0724], ["Se", 0.1131, 0.9581, 0.0012], ["Se", 0.1138, 0.9578, 0.1446], ["W", 0.6147, 0.626, 0.0717], ["Se", 0.2806, 0.2899, 0.0005], ["Se", 0.2836, 0.2925, 0.1435], ["W", 0.7809, 0.9566, 0.0731], ["Se", 0.4477, 0.6251, 0.9995], ["Se", 0.4474, 0.6235, 0.1437], ["W", 0.6126, 0.1225, 0.0724], ["Se", 0.2829, 0.7943, 0.0015], ["Se", 0.2799, 0.7905, 0.1434], ["W", 0.78, 0.4577, 0.0722], ["Se", 0.4468, 0.1254, 0.0012], ["Se", 0.4477, 0.1253, 0.1442], ["W", 0.9461, 0.7906, 0.0729], ["Se", 0.6144, 0.4587, 0.0], ["Se", 0.6142, 0.4594, 0.1438], ["W", 0.946, 0.2908, 0.0726], ["Se", 0.6146, 0.9558, 0.0013], ["Se", 0.6136, 0.9563, 0.1447], ["Y", 0.5701, 0.2327, 0.639], ["Y", 0.9134, 0.8491, 0.3197], ["Y", 0.2912, 0.5237, 0.3173], ["O", 0.7707, 0.948, 0.7637], ["O", 0.1829, 0.0476, 0.4764], ["O", 0.1109, 0.5641, 0.3329], ["O", 0.0436, 0.7952, 0.845], ["O", 0.5849, 0.5799, 0.6093], ["O", 0.0386, 0.1404, 0.8379], ["Y", 0.0427, 0.4297, 0.4156], ["O", 0.0588, 0.4484, 0.8017], ["O", 0.412, 0.7959, 0.7994], ["O", 0.8495, 0.705, 0.6622], ["O", 0.3571, 0.1292, 0.8152], ["O", 0.9361, 0.2089, 0.3817], ["Y", 0.2507, 0.245, 0.8208], ["Y", 0.7352, 0.4833, 0.4195], ["O", 0.8058, 0.6532, 0.2684], ["O", 0.4714, 0.0273, 0.6754], ["O", 0.8316, 0.3626, 0.4496], ["O", 0.6564, 0.8781, 0.5314], ["O", 0.7629, 0.1358, 0.5154], ["O", 0.8053, 0.7145, 0.7724], ["O", 0.0848, 0.8041, 0.2802], ["O", 0.4607, 0.1526, 0.5486], ["Y", 0.4973, 0.6978, 0.575], ["Y", 0.4225, 0.4545, 0.429], ["Y", 0.875, 0.0323, 0.5542], ["O", 0.1424, 0.5214, 0.4937], ["O", 0.3757, 0.7268, 0.3617], ["O", 0.7898, 0.9286, 0.2854], ["O", 0.7877, 0.0938, 0.8882], ["O", 0.7224, 0.4221, 0.5913], ["Y", 0.5332, 0.3998, 0.5445], ["Y", 0.0519, 0.7958, 0.7025], ["O", 0.9033, 0.3514, 0.2617], ["Y", 0.1636, 0.6501, 0.5678], ["O", 0.3912, 0.4008, 0.3349], ["Y", 0.8243, 0.6635, 0.5719], ["Y", 0.7163, 0.0633, 0.6929], ["Y", 0.1661, 0.3687, 0.5462], ["Y", 0.3882, 0.4544, 0.6764], ["O", 0.0591, 0.974, 0.7477], ["Y", 0.624, 0.9287, 0.833], ["Y", 0.7331, 0.5204, 0.7211], ["O", 0.2454, 0.8534, 0.4286], ["Y", 0.7186, 0.7849, 0.6969], ["O", 0.172, 0.9919, 0.6466], ["O", 0.688, 0.1278, 0.7806], ["Y", 0.6079, 0.5928, 0.8268], ["O", 0.6372, 0.89, 0.4058], ["O", 0.8894, 0.8545, 0.5243], ["Y", 0.2712, 0.8927, 0.8374], ["Y", 0.5805, 0.8592, 0.3139], ["O", 0.4963, 0.0236, 0.8746], ["O", 0.4787, 0.2926, 0.2489], ["O", 0.2533, 0.2611, 0.7295], ["O", 0.3043, 0.5297, 0.6074], ["O", 0.375, 0.1209, 0.3497], ["Y", 0.8431, 0.3402, 0.5489], ["Y", 0.2784, 0.5741, 0.8161], ["Y", 0.3664, 0.8001, 0.702], ["O", 0.6899, 0.7897, 0.8645], ["O", 0.9417, 0.5632, 0.7378], ["Y", 0.9127, 0.2282, 0.8097], ["O", 0.6975, 0.5788, 0.4956], ["Y", 0.32, 0.0942, 0.7161], ["O", 0.0684, 0.0803, 0.3207], ["Y", 0.9477, 0.5647, 0.8311], ["O", 0.3278, 0.334, 0.5146], ["Y", 0.0399, 0.8225, 0.4603], ["O", 0.8158, 0.3403, 0.8648], ["O", 0.4907, 0.6466, 0.2754], ["Y", 0.2831, 0.2136, 0.2927], ["O", 0.4213, 0.928, 0.2786], ["Y", 0.921, 0.8989, 0.8205], ["O", 0.8402, 0.9817, 0.6474], ["O", 0.3779, 0.8034, 0.5473], ["Y", 0.9119, 0.5503, 0.2981], ["O", 0.0966, 0.1818, 0.6001], ["O", 0.4753, 0.6391, 0.4787], ["Y", 0.2314, 0.7932, 0.3419], ["Y", 0.561, 0.1903, 0.3002], ["O", 0.7194, 0.1754, 0.6169], ["Y", 0.072, 0.1357, 0.4188], ["O", 0.3783, 0.4613, 0.8424], ["Y", 0.0406, 0.1141, 0.6883], ["O", 0.636, 0.6045, 0.3832], ["O", 0.7051, 0.4008, 0.33], ["O", 0.4042, 0.2836, 0.6303], ["O", 0.0078, 0.6849, 0.5332], ["Y", 0.0632, 0.473, 0.6971], ["Y", 0.5596, 0.0151, 0.5523], ["Y", 0.7092, 0.772, 0.4555], ["O", 0.1819, 0.6671, 0.874], ["O", 0.1531, 0.3277, 0.263], ["Y", 0.7326, 0.1196, 0.4228], ["O", 0.0218, 0.4302, 0.6021], ["O", 0.2102, 0.3902, 0.4005], ["O", 0.5766, 0.2966, 0.7274], ["O", 0.5611, 0.5715, 0.7338], ["Y", 0.5979, 0.2393, 0.8153], ["O", 0.9426, 0.6646, 0.3834], ["O", 0.9442, 0.2371, 0.7152], ["O", 0.0122, 0.2002, 0.493], ["O", 0.7055, 0.469, 0.8194], ["Y", 0.5926, 0.5236, 0.2926], ["Y", 0.2439, 0.1227, 0.5707], ["Y", 0.9039, 0.15, 0.2952], ["O", 0.1621, 0.6948, 0.6606], ["O", 0.6867, 0.0992, 0.3242], ["O", 0.2513, 0.8849, 0.7487], ["Y", 0.3884, 0.103, 0.4452], ["O", 0.9216, 0.9049, 0.4106], ["O", 0.557, 0.8271, 0.6629], ["O", 0.5214, 0.0223, 0.4578], ["Y", 0.4238, 0.7963, 0.4505], ["O", 0.2785, 0.5612, 0.7245], ["O", 0.524, 0.3303, 0.447], ["H", 0.1493, 0.3531, 0.2239], ["H", 0.0981, 0.8287, 0.2403], ["H", 0.3908, 0.904, 0.2396], ["H", 0.9947, 0.3814, 0.2488], ["H", 0.5221, 0.0469, 0.914], ["H", 0.8117, 0.2817, 0.8957], ["H", 0.8488, 0.0697, 0.9058], ["H", 0.1744, 0.6618, 0.915]]}, "definitions": "The barrier for holes is the channel's valence edge less the insulator's, and that for electrons is the insulator's conduction edge less the channel's. By our own rule, the glass's valence edge passes over one filled level for every 20 anions, which in oxides usually puts it 0.2 to 0.7 eV under the highest, and with nitrogen can put it further. Its conduction edge passes over up to as many empty levels that are spread over fewer than ten atoms.", "run_times": ["r²SCAN and HSE06 on the channel in our DFT code, 2 runs (3 to 12 atoms): 24 to 45 s each on 16 vCPUs (AMD EPYC, Intel Xeon).", "melt, quench and vibrations of the glass with PET-MAD, 6 runs (100 atoms): 794 to 1,457 s each on 4 vCPUs (AMD EPYC, Intel Xeon).", "r²SCAN relaxation of the glass in our DFT code, 6 runs (100 atoms): 71 to 793 s each on 16 vCPUs (AMD EPYC, Intel Xeon).", "levels of the glass in our DFT code, once with HSE06 and twice with dielectric-dependent PBE0, 6 runs (100 atoms): 268 to 374 s each on 16 vCPUs (AMD EPYC, Intel Xeon).", "melt and quench of the film with PET-MAD, 16 runs (127 atoms): 957 to 2,877 s each on 4 vCPUs (AMD EPYC, Intel Xeon).", "relaxation of the sheet on the film with PET-MAD and D3, 16 runs (163 atoms): 288 to 677 s each on 4 vCPUs (AMD EPYC).", "r²SCAN+rVV10 relaxation of the stack in our DFT code, 16 runs (163 atoms): 70 to 214 s each on 16 vCPUs (AMD EPYC, Intel Xeon)."]}